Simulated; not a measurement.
{"formula": "SrCoOsO6", "space_group": "P312", "property": "orbital make-up of the electronic states", "method": {"name": "r²SCAN+U (U = 2.3 eV on Co), with Löwdin's projections of the states", "program": "our DFT code", "known_error": "In our tests on eleven compounds of Cr to Ni, VASP's U, which acts on other orbitals than our DFT code's, gave the d states 1 to 9 points more of the valence edge, in one made the lowest empty state another band's, and moved the d states' centre up by up to 0.4 eV and the anion's p down by up to 0.6 in the five where those were compared, while another choice of orbitals often changes a share by 10 to 60% of itself."}, "notes": ["Our DFT code projects the states on free atoms' orbitals, made orthogonal by Löwdin's method, and our own script averages over energy, so counts and shares are approximate.", "A shell's centre is the mean energy of the middle 80% of its filled states, over all its element's atoms, and its marks are the means around their 10% and 90% points. Its count includes its share of the bonds, so a formally empty shell has one too.", "What a shell has below the lowest energy that is counted, as in the 2s bands of N, O and F, is left out, so its count can be short.", "Energies are from the valence-band top, and states are counted down to −12 eV. A shell may have gaps between its marks, so its centre is a mean and needn't be a level. Weight in a distant band can pull a mark far out, and the centre too.", "The U lowers the filled states of the shell that it acts on and raises the empty ones, so these figures depend on its size.", "The shares of the highest filled and the lowest empty state are means over any states that are degenerate with them. Those within 0.3 eV can differ, since a flatter band nearby can outweigh that state.", "The rest of the states lies in shells that aren't named, such as most elements' outer s, or in no orbital, as between the atoms. Most metals' empty p shells aren't projected on, so their neighbours' counts and shares take in part of that weight.", "The empty d shell of Sr is projected on for the shares, and not for the counts.", "The d shell of Sr is wide enough to take in part of the neighbours' states, so its weight in the filled states can be too high.", "These states are calculated without spin–orbit coupling, which would split Os 5d.", "The remaining notes are on the crystal's structure and ground state.", "The magnetic orders were compared without spin–orbit coupling, which is strong on Os, and can change which is lowest.", "r²SCAN+U can choose the wrong magnetic order, or give one to a crystal that really has none."], "caution": "The crystal's structure or ground state is in some doubt; see the notes after the results.", "values": {"filled_shells": {"Co 3d": {"electrons_per_atom": 7.1, "centre_eV": -2.88, "lower_mark_eV": -5.9, "upper_mark_eV": -1.1}, "Os 5d": {"electrons_per_atom": 4.8, "centre_eV": -5.99, "lower_mark_eV": -7.2, "upper_mark_eV": -1.3}, "O 2p": {"electrons_per_atom": 4.9, "centre_eV": -3.87, "lower_mark_eV": -6.9, "upper_mark_eV": -1.7}}, "shares_within_0.3_eV_of_the_valence_band_top_percent": {"O 2p": 49, "Os 5d": 41, "Co 3d": 5, "Sr 4d": 2, "the rest": 3}, "shares_within_0.3_eV_of_the_conduction_band_bottom_percent": {"O 2p": 45, "Os 5d": 44, "Co 3d": 5, "Sr 4d": 2, "the rest": 4}, "shares_of_the_highest_filled_state_percent": {"O 2p": 53, "Os 5d": 38, "Co 3d": 5, "Sr 4d": 2, "the rest": 2}, "shares_of_the_lowest_empty_state_percent": {"Os 5d": 47, "O 2p": 41, "Co 3d": 4, "Sr 4d": 3, "the rest": 5}}, "structure": {"cell": {"a": 5.05, "c": 5.308}, "sites": [["Sr", "1a", 0, 0, 0], ["Co", "1d", "1/3", "2/3", 0.5], ["Os", "1f", "2/3", "1/3", 0.5], ["O", "6l", -0.0002, 0.3869, 0.6972]], "relaxed_in": "r²SCAN+U (U = 2.3 eV on Co)", "starting_structure": "a calculated one from the Alexandria database"}, "ground_state": {"method": "r²SCAN+U", "program": "our DFT code", "energy_above_hull_meV_per_atom": 20, "magnetic_order": "antiferromagnetic"}, "notes_on_the_results": {"notes": ["The remaining notes are on the crystal's structure and ground state.", "The crystal has moments on Os, which has no U, and in our tests on such compounds the gap in r²SCAN+U was typically a third of HSE06's."]}, "run_times": {"this_property": ["Our DFT code, r²SCAN+U single point with density of states, 2 runs (18 atoms, 7×7×7 k-mesh, 13×13×13 k-mesh for the density of states, spin-polarised): 2.7 to 2.8 min each on 16 vCPUs (AMD EPYC).", "Of these, the runs added for the analysis of the shells (methods run: r²SCAN+U) used 44 vCPU-minutes.", "Of these, the runs added for the analysis of the band edges (methods run: r²SCAN+U) used 45 vCPU-minutes.", "A calculation may also rest on runs that weren't added for it."]}}